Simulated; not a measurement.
{"material": "Cr(110) on Ga₂O₃(100) (β-gallia structure)", "family": "metal films on oxides and halides", "design": {"metal": "Cr(110)", "substrate": "Ga2O3(100)"}, "interface": "Cr(110) on Ga₂O₃(100) (β-gallia structure)", "metal_structure": "bcc", "model": "A clean film on a clean face, at 0 K. It is strained to a common cell with at least six of its atoms to a layer, and never to a smaller one or a multiple of that, even where the two lattices match, so it usually meets the face at many different sites. The work of adhesion is the work to part them, or twice the metal's surface energy if that is less. The contact angle follows from it by the Young–Dupré equation.", "method": "r²SCAN+rVV10 with PAW at 450 eV, in our DFT code. The learned potential PET-MAD searched for the face's reconstruction and the film's placing, and DFT relaxed the lowest that it found, with the ceramic's lower half held and the film's outer layers rigid. There is no dipole correction. Each material's crystal and surface energy, and an insulator's band edges, were calculated once beforehand, and aren't among this design's timed runs.", "check_against_measurements": {"summary": "The work of adhesion was compared with published wetting, mostly read at second hand (Harding 1970, Ogino 1973, Li 1992, Gladkikh 2015, and others). Nearly all is of liquid drops, whose works were divided by 0.78, the median ratio of the liquids' measured tensions to the calculated surface energies. On 46 pairs, changes were 0.73 J/m² off, against 0.84 for predicting none, but changes of substrate alone were no better than predicting none, and Fe, Co and Ni on silica came out about 1 J/m² too low. So the least change is supported only for a change of metal. A single contact angle, fitted to all pairs, does better, at 0.60. Pairs that reacted in the laboratory were left out, though some are allowed here, such as Ti on MgO. The angle was not scored, and the height and the barrier are unchecked. Three pairs that were found later, on Y₂O₃ and BaTiO₃, were missed by 0.4 to 0.6 J/m², and leave those figures nearly as they are. Only 16 of the listed crystals were compared, so the rest are unchecked, as are films of Sb, Bi and compounds.", "properties": {"work of adhesion": {"bar": "missed, with an error in a change of 0.73 J/m² where at most 0.45 was allowed, and 73% of signs right where 80% were needed", "least_change_taken_as_resolved": "0.8 J/m²"}}, "failed": {"a work of adhesion's change between two substrates": "an error in a change of 0.68 J/m², against a bar of 0.45 and 0.60 for predicting no change"}}, "warnings": ["A barrier below about 1 eV may be no barrier at all, since r²SCAN's Fermi level stops near its own conduction edge, which lies up to 0.8 eV below HSE06's.", "This method makes chromium far too magnetic, with 2.4 to 2.8 μB inside test films and a lattice constant of 2.945 Å in our DFT code, and 2.7 μB and 2.950 Å for the crystal in VASP, against a measured 0.62 μB and 2.884 Å (as quoted by Harris-Lee et al. 2021, arXiv:2103.02532). Held nonmagnetic, in cells of other strains, its surface energy was a quarter higher, and its work to part about 0.1 J/m² higher on three oxides and 1.0 higher on one nitride. So its values needn't be real chromium's.", "The pair was screened for reactions by a potential with no spin, which can miss this metal's."], "caution": "Some of these results are doubtful; see the notes after them.", "work_of_adhesion_J_per_m2": 1.34, "work_to_part_J_per_m2": 1.34, "work_to_part_before_sides_relax_J_per_m2": 2.14, "work_to_part_by_PET_MAD_J_per_m2": 1.28, "given_back_as_sides_relax_J_per_m2": {"film": 0.1, "ceramic": 0.69}, "contact_angle_degrees": 125, "metal_surface_energy_J_per_m2": 3.13, "ceramic_surface_energy_mean_of_both_faces_J_per_m2": 0.88, "first_layer_above_highest_ceramic_atom_angstrom": 1.95, "first_layer_to_nearest_ceramic_atom": {"Cr–O": {"least_angstrom": 2.13, "mean_angstrom": 2.33, "film_atoms": 12, "film_atoms_near_the_least": 11, "near_means_within_angstrom": 0.35}, "Cr–Ga": {"least_angstrom": 2.53, "mean_angstrom": 2.89, "film_atoms": 12, "film_atoms_near_the_least": 6, "near_means_within_angstrom": 0.35}}, "in_the_top_angstrom_of_a_cell_of_the_bare_face": "2 O and 2 Ga", "area_angstrom2": 70.3, "film_principal_strains": [-0.0163, -0.0293], "angle_as_laid_between_film_shortest_in_plane_bond_and_face_shortest_repeat_degrees": 35.6, "k_mesh": [4, 2, 1], "electron_barrier_with_HSE06_edges_eV": 0.13, "ceramic_HSE06_gap_on_its_mesh_eV": 4.26, "barrier_range_over_the_middle_atoms_eV": 0.66, "barrier_definition": "The bulk's HSE06 conduction edge, lined up on the electrostatic potential at the slab's middle atoms, less the slab's r²SCAN+rVV10 Fermi level. The range is the span of those atoms' line-ups. That span is between single sites of a thin, relaxed slab, and isn't the mean's error. In 173 test designs the innermost atoms alone moved the mean by at most about 0.25 eV.", "bulk_HSE06_and_r2SCAN_edges_seconds_on_16_CPUs": 66, "crystals": ["Ga₂O₃ is indexed in C2/m, with a = 12.210 Å, b = 3.032 Å, c = 5.794 Å, β = 103.8°, as DFT relaxed it."], "structure_relaxed_by_PET_MAD": {"cell_angstrom": [[0.0, 5.794, 0.0], [-12.129, 0.0, 0.0], [0.0, 0.0, 29.147]], "elements": ["O", "O", "O", "O", "O", "O", "O", "O", "Ga", "Ga", "Ga", "Ga", "Ga", "Ga", "Ga", "Ga", "O", "O", "O", "O", "O", "O", "O", "O", "Ga", "Ga", "Ga", "Ga", "Ga", "Ga", "Ga", "Ga", "O", "O", "O", "O", "O", "O", "O", "O", "O", "O", "O", "O", "O", "O", "O", "O", "Ga", "Ga", "Ga", "Ga", "Ga", "Ga", "Ga", "Ga", "O", "O", "O", "O", "O", "O", "O", "O", "Ga", "Ga", "Ga", "Ga", "Ga", "Ga", "Ga", "Ga", "O", "O", "O", "O", "O", "O", "O", "O", "Cr", "Cr", "Cr", "Cr", "Cr", "Cr", "Cr", "Cr", "Cr", "Cr", "Cr", "Cr", "Cr", "Cr", "Cr", "Cr", "Cr", "Cr", "Cr", "Cr", "Cr", "Cr", "Cr", "Cr", "Cr", "Cr", "Cr", "Cr", "Cr", "Cr", "Cr", "Cr", "Cr", "Cr", "Cr", "Cr", "Cr", "Cr", "Cr", "Cr", "Cr", "Cr", "Cr", "Cr", "Cr", "Cr", "Cr", "Cr"], "positions_angstrom": [[-9.098, 5.622, 5.5], [-6.066, 5.622, 5.5], [-3.034, 5.622, 5.5], [-0.001, 5.622, 5.5], [-9.095, 3.113, 5.521], [-6.063, 3.113, 5.521], [-3.031, 3.113, 5.521], [-12.127, 3.113, 5.521], [-7.582, 4.37, 5.765], [-4.549, 4.37, 5.765], [-1.517, 4.37, 5.765], [-10.614, 4.37, 5.765], [-9.096, 1.465, 6.404], [-6.063, 1.465, 6.404], [-3.031, 1.465, 6.404], [-12.128, 1.465, 6.404], [-7.58, 1.456, 7.475], [-4.548, 1.456, 7.475], [-1.515, 1.456, 7.475], [-10.612, 1.456, 7.475], [-7.58, 4.403, 7.658], [-4.548, 4.403, 7.658], [-1.515, 4.403, 7.658], [-10.612, 4.403, 7.658], [-9.096, 4.366, 8.669], [-6.064, 4.366, 8.669], [-3.032, 4.366, 8.669], [-12.128, 4.366, 8.669], [-7.581, 1.556, 9.451], [-4.548, 1.556, 9.451], [-1.516, 1.556, 9.451], [-10.613, 1.556, 9.451], [-9.097, 2.764, 9.529], [-6.064, 2.764, 9.529], [-3.032, 2.764, 9.529], [0.0, 2.764, 9.529], [-9.097, 0.158, 9.618], [-6.064, 0.158, 9.618], [-3.032, 0.158, 9.618], [0.0, 0.158, 9.618], [-7.576, 1.328, 11.474], [-4.547, 1.295, 11.508], [-1.519, 1.328, 11.476], [-10.613, 1.359, 11.516], [-7.586, 4.501, 11.535], [-4.548, 4.489, 11.638], [-1.51, 4.5, 11.537], [-10.613, 4.558, 11.617], [-9.082, 5.746, 11.593], [-6.075, 5.708, 11.589], [-3.023, 5.708, 11.589], [-0.016, 5.747, 11.594], [-7.582, 2.912, 12.43], [-4.547, 2.866, 12.484], [-1.513, 2.912, 12.432], [-10.611, 2.948, 12.472], [-9.069, 2.969, 13.54], [-6.095, 2.817, 13.54], [-3.0, 2.814, 13.542], [-12.153, 2.969, 13.541], [-9.041, 0.123, 13.551], [-6.118, -0.033, 13.555], [-2.978, -0.039, 13.555], [-0.054, 0.121, 13.554], [-7.582, 0.018, 14.645], [-4.548, -0.139, 14.468], [-1.515, 0.019, 14.647], [-10.612, 0.167, 14.471], [-9.137, 2.992, 15.458], [-6.017, 2.824, 15.457], [-3.074, 2.827, 15.46], [0.052, 2.997, 15.456], [-7.535, 4.285, 15.732], [-4.548, 4.07, 15.407], [-1.565, 4.285, 15.734], [-10.606, 4.444, 15.47], [-7.629, 1.538, 15.746], [-4.548, 1.37, 15.485], [-1.463, 1.537, 15.748], [-10.609, 1.745, 15.43], [-10.618, 4.928, 17.517], [-6.568, 5.0, 17.658], [-14.656, 5.001, 17.66], [-10.614, 7.854, 17.606], [-6.607, 7.881, 17.736], [-14.617, 7.879, 17.736], [-12.635, 6.624, 17.659], [-8.59, 6.628, 17.663], [-4.549, 6.701, 17.509], [-12.671, 3.75, 17.731], [-8.553, 3.748, 17.736], [-4.549, 3.773, 17.606], [-12.623, 5.121, 19.568], [-8.604, 5.121, 19.565], [-4.548, 5.099, 19.558], [-12.608, 7.995, 19.567], [-8.618, 7.994, 19.565], [-4.547, 7.998, 19.56], [-10.614, 6.533, 19.558], [-6.556, 6.513, 19.569], [-14.669, 6.511, 19.568], [-10.613, 3.636, 19.558], [-6.542, 3.639, 19.564], [-14.682, 3.637, 19.562], [-10.614, 5.089, 21.564], [-6.572, 5.089, 21.564], [-14.658, 5.089, 21.564], [-10.614, 7.986, 21.564], [-6.572, 7.986, 21.564], [-14.658, 7.986, 21.564], [-12.636, 6.538, 21.564], [-8.593, 6.538, 21.564], [-4.55, 6.538, 21.564], [-12.636, 3.64, 21.564], [-8.593, 3.64, 21.564], [-4.55, 3.64, 21.564], [-12.636, 5.089, 23.646], [-8.593, 5.089, 23.646], [-4.55, 5.089, 23.646], [-12.636, 7.986, 23.646], [-8.593, 7.986, 23.646], [-4.55, 7.986, 23.646], [-10.614, 6.538, 23.646], [-6.572, 6.538, 23.646], [-14.658, 6.538, 23.646], [-10.614, 3.64, 23.646], [-6.572, 3.64, 23.646], [-14.658, 3.64, 23.646]]}, "structure_relaxed_by_DFT": {"cell_angstrom": [[0.0, 5.794, 0.0], [-12.129, 0.0, 0.0], [0.0, 0.0, 29.147]], "elements": ["O", "O", "O", "O", "O", "O", "O", "O", "Ga", "Ga", "Ga", "Ga", "Ga", "Ga", "Ga", "Ga", "O", "O", "O", "O", "O", "O", "O", "O", "Ga", "Ga", "Ga", "Ga", "Ga", "Ga", "Ga", "Ga", "O", "O", "O", "O", "O", "O", "O", "O", "O", "O", "O", "O", "O", "O", "O", "O", "Ga", "Ga", "Ga", "Ga", "Ga", "Ga", "Ga", "Ga", "O", "O", "O", "O", "O", "O", "O", "O", "Ga", "Ga", "Ga", "Ga", "Ga", "Ga", "Ga", "Ga", "O", "O", "O", "O", "O", "O", "O", "O", "Cr", "Cr", "Cr", "Cr", "Cr", "Cr", "Cr", "Cr", "Cr", "Cr", "Cr", "Cr", "Cr", "Cr", "Cr", "Cr", "Cr", "Cr", "Cr", "Cr", "Cr", "Cr", "Cr", "Cr", "Cr", "Cr", "Cr", "Cr", "Cr", "Cr", "Cr", "Cr", "Cr", "Cr", "Cr", "Cr", "Cr", "Cr", "Cr", "Cr", "Cr", "Cr", "Cr", "Cr", "Cr", "Cr", "Cr", "Cr"], "positions_angstrom": [[-9.098, 5.622, 5.5], [-6.066, 5.622, 5.5], [-3.034, 5.622, 5.5], [-0.001, 5.622, 5.5], [-9.095, 3.113, 5.521], [-6.063, 3.113, 5.521], [-3.031, 3.113, 5.521], [-12.127, 3.113, 5.521], [-7.582, 4.37, 5.765], [-4.549, 4.37, 5.765], [-1.517, 4.37, 5.765], [-10.614, 4.37, 5.765], [-9.096, 1.465, 6.404], [-6.063, 1.465, 6.404], [-3.031, 1.465, 6.404], [-12.128, 1.465, 6.404], [-7.58, 1.456, 7.475], [-4.548, 1.456, 7.475], [-1.515, 1.456, 7.475], [-10.612, 1.456, 7.475], [-7.58, 4.403, 7.658], [-4.548, 4.403, 7.658], [-1.515, 4.403, 7.658], [-10.612, 4.403, 7.658], [-9.096, 4.366, 8.669], [-6.064, 4.366, 8.669], [-3.032, 4.366, 8.669], [-12.128, 4.366, 8.669], [-7.581, 1.556, 9.451], [-4.548, 1.556, 9.451], [-1.516, 1.556, 9.451], [-10.613, 1.556, 9.451], [-9.097, 2.764, 9.529], [-6.064, 2.764, 9.529], [-3.032, 2.764, 9.529], [0.0, 2.764, 9.529], [-9.097, 0.158, 9.618], [-6.064, 0.158, 9.618], [-3.032, 0.158, 9.618], [0.0, 0.158, 9.618], [-7.581, 1.331, 11.437], [-4.548, 1.314, 11.477], [-1.516, 1.331, 11.438], [-10.613, 1.354, 11.484], [-7.581, 4.485, 11.484], [-4.548, 4.483, 11.598], [-1.516, 4.486, 11.485], [-10.613, 4.527, 11.577], [-9.081, 5.723, 11.594], [-6.076, 5.705, 11.592], [-3.021, 5.705, 11.592], [-0.016, 5.723, 11.595], [-7.582, 2.91, 12.425], [-4.548, 2.879, 12.509], [-1.515, 2.91, 12.425], [-10.613, 2.931, 12.495], [-9.062, 2.974, 13.524], [-6.106, 2.815, 13.525], [-2.991, 2.816, 13.526], [-12.164, 2.974, 13.524], [-9.034, 0.097, 13.507], [-6.13, -0.008, 13.508], [-2.968, -0.007, 13.508], [-0.064, 0.097, 13.508], [-7.582, 0.024, 14.625], [-4.549, -0.081, 14.42], [-1.516, 0.025, 14.625], [-10.613, 0.123, 14.427], [-9.15, 2.954, 15.468], [-6.008, 2.878, 15.472], [-3.089, 2.88, 15.472], [0.055, 2.955, 15.47], [-7.524, 4.317, 15.744], [-4.549, 4.128, 15.307], [-1.576, 4.318, 15.744], [-10.612, 4.432, 15.482], [-7.645, 1.507, 15.766], [-4.548, 1.39, 15.497], [-1.455, 1.507, 15.768], [-10.612, 1.692, 15.353], [-10.614, 5.036, 17.533], [-6.541, 5.004, 17.684], [-14.688, 5.004, 17.684], [-10.614, 8.042, 17.748], [-6.596, 7.918, 17.819], [-14.633, 7.917, 17.818], [-12.607, 6.601, 17.686], [-8.622, 6.601, 17.686], [-4.55, 6.567, 17.535], [-12.66, 3.687, 17.824], [-8.569, 3.688, 17.825], [-4.55, 3.56, 17.757], [-12.625, 5.097, 19.828], [-8.604, 5.097, 19.828], [-4.55, 5.079, 19.804], [-12.628, 7.975, 19.846], [-8.601, 7.975, 19.847], [-4.55, 7.965, 19.825], [-10.614, 6.526, 19.803], [-6.561, 6.509, 19.827], [-14.668, 6.508, 19.827], [-10.615, 3.64, 19.825], [-6.564, 3.63, 19.847], [-14.665, 3.63, 19.847], [-10.614, 5.079, 21.94], [-6.572, 5.079, 21.94], [-14.658, 5.079, 21.94], [-10.614, 7.976, 21.94], [-6.572, 7.976, 21.94], [-14.658, 7.976, 21.94], [-12.636, 6.527, 21.94], [-8.593, 6.527, 21.94], [-4.55, 6.527, 21.94], [-12.636, 3.63, 21.94], [-8.593, 3.63, 21.94], [-4.55, 3.63, 21.94], [-12.636, 5.079, 24.023], [-8.593, 5.079, 24.023], [-4.55, 5.079, 24.023], [-12.636, 7.976, 24.023], [-8.593, 7.976, 24.023], [-4.55, 7.976, 24.023], [-10.614, 6.527, 24.023], [-6.572, 6.527, 24.023], [-14.658, 6.527, 24.023], [-10.614, 3.63, 24.023], [-6.572, 3.63, 24.023], [-14.658, 3.63, 24.023]]}, "notes_on_the_results": {"warnings": ["The ceramic's top, from which the height is taken, is at its highest O, and 0.23 Å above the bare face's. Of the atoms in its outer 1 Å, 4 of 8 O have risen by 0.23 Å, 4 of 8 Ga have risen by 0.20 Å, 2 of 8 O have sunk by 0.18 to 0.21 Å and 2 of 8 Ga have sunk by 0.22 to 0.23 Å. The rest have kept their heights within 0.1 Å."]}, "run_times": ["search of a film's placings with PET-MAD (128 atoms): 67 s on 16 vCPUs (AMD EPYC).", "r²SCAN+rVV10 relaxation of a slab in our DFT code (128 atoms): 351 s on 60 vCPUs (AMD EPYC).", "r²SCAN+rVV10 relaxation of a slab in our DFT code, 4 runs (48 to 80 atoms): 90 to 323 s each on 16 vCPUs (AMD EPYC, Intel Xeon).", "r²SCAN+rVV10 levels of a slab in our DFT code (128 atoms): 121 s on 60 vCPUs (AMD EPYC)."]}